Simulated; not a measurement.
{"formula": "BaCaTe4", "space_group": "P4/nbm", "property": "point defect", "of": {"defect": "N on Te's site"}, "method": {"name": "r²SCAN+rVV10 supercell at one k-point, searched from several starting structures in PBEsol, corrected for its size, and set against HSE06's band edges", "program": "VASP 6.6.1, with our DFT code for the band edges and the permittivity, and pydefect 0.10.1 for the correction", "known_error": "Twenty-four acceptors' levels were 0.26 eV from measured ones on average, and mostly too deep; formation energies were 0.5 eV off for Schottky and Frenkel pairs, nearly all in halides, and a like calculation of neutral oxygen vacancies was 0.8 eV off."}, "notes": ["Charges from +1 to −1 were calculated, in a supercell of 48 atoms whose images lie 13.0 Å apart. There, at one mean-value k-point, away from Γ, VASP relaxed eight defect structures with PBEsol, and then, with r²SCAN+rVV10, the best at each charge that the defect held. A relaxation stops, often at its first step in the second functional, once it is predicted to gain under 4 meV more in the first or 8 meV in the second, and that gain is counted. One that runs out of steps may have up to 50 meV left. The size correction (after Kumagai and Oba) uses a static permittivity of 10.6 to 14.0 by axis.", "N₂ is taken as no richer than at 1000 K and 1 bar, and all else is at 0 K.", "Only the nearest neighbours are listed, so longer bonds may be left out."], "caution": "Some of these results are doubtful; see the notes after them.", "values": {"host_band_gap_eV": 0.85, "stable_charges": [0, -1], "transition_levels": [{"charges": "0/-1", "above_valence_band_eV": 0.03, "below_conduction_band_eV": 0.82, "kind": "shallow acceptor"}], "formation_energy_with_fermi_level_at_valence_band_top_eV": {"0": 4.0, "-1": 4.03}, "formation_energy_with_fermi_level_in_mid_gap_eV": 3.6, "growth_for_these_energies": {"favours_the_defect": "most", "chemical_potentials_from_elements_at_0_K_eV": {"N": -1.03, "Te": -0.04}, "in_equilibrium_with": ["the phases into which the crystal would decompose, in its place", "N₂ gas at 1000 K and 1 bar", "solid BaTe₃ from the Materials Project", "solid BaTe₂ from the Materials Project"]}}, "structure": {"origin_choice": 2, "cell": {"a": 7.005, "c": 8.461}, "sites": [["Ba", "2a", 0.25, 0.25, 0], ["Ca", "2b", 0.25, 0.25, 0.5], ["Te", "8m", 0.1091, 0.8909, 0.2734]], "relaxed_in": "r²SCAN+rVV10", "starting_structure": "a calculated one from the Alexandria database"}, "ground_state": {"method": "r²SCAN+rVV10", "program": "our DFT code", "energy_above_hull_meV_per_atom": 34, "magnetic_order": "none"}, "notes_on_the_results": {"notes": ["Aligned by the mean electrostatic potential, HSE06's valence-band top lies 0.20 eV below r²SCAN+rVV10's, and its conduction-band bottom 0.20 eV above r²SCAN+rVV10's, whose gap is 0.46 eV with the supercell's settings. These values leave out spin–orbit coupling, which narrows the ground state's gap by 0.05 eV. Unless it is said below, a deep level stays put while those edges move, so its depth changes by that edge's shift.", "The level (0/−1) is shallow: no deeper state of its hole was found by a search that began in PBEsol, and a hydrogen-like model with a calculated band mass of 0.36 free-electron masses binds it by roughly 0.03 eV.", "At a charge of −1, it has 1 Te at 2.07 Å and 2 Ca at 2.39 Å, where Te had 1 Te at 2.79 Å and 2 Ca at 3.31 Å, and lies 0.5 Å off the site, and one Te atom has moved 1.3 Å towards the defect's site.", "These energies put the crystal 34 meV per atom above its competing phases of other formulas, so it is taken as level with them, which narrows the chemical potentials' range or fixes them.", "The remaining notes are on the crystal's structure and ground state.", "In r²SCAN+rVV10, a gap as narrow as this crystal's is often half the real one, or less."]}, "run_times": {"this_property": ["Our DFT code, r²SCAN single point, 2 runs (12 atoms): 8 s (36 k-points) and 15 s (96 k-points) on 4 vCPUs.", "Our DFT code, r²SCAN single point with band energies, 3 runs (12 atoms): from 11 s (54 k-points, bands at 4 k-points) to 2.0 min (64 k-points, bands at 39 k-points) on 4 vCPUs, summing to 2.4 min.", "Our DFT code, HSE06 single point with band energies (12 atoms, 32 k-points, bands at 1 k-point): 91 s on 16 vCPUs (Intel Xeon 6975P-C).", "Our DFT code, r²SCAN DFPT Γ-point phonons, permittivity and Born charges with their ground state (12 atoms, 64 k-points, further k-points of its own for the field's response): 81 s on 16 vCPUs (AMD EPYC).", "pydefect, finite-size charge corrections, 14 runs: 2 to 4 s each on 4 vCPUs (AMD EPYC), summing to 41 s.", "Its runs, timed or not, include those on the perfect crystal, and any on an element, but not those behind its hull of competing phases."]}}